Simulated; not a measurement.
{"formula": "NdPm2SmN4", "space_group": "P2/m", "property": "refractive index and optical absorption", "method": {"name": "r²SCAN by independent particles, moved to HSE06's gap, without excitons, local fields, phonons or spin–orbit coupling", "program": "our DFT code", "known_error": "We have no test with 4f electrons held in the core, and in our tests on 54 other crystals with direct gaps over 1.2 eV, it missed the refractive index measured below the gap by 3% on average."}, "notes": ["The onsets share the error of HSE06's gap. In our tests on six semiconductors with 4f electrons in the core, HSE06's gap was narrower than the measured one, mostly an edge of absorption, by 0.35 eV on average and by up to 0.6.", "The remaining notes are on the crystal's structure and ground state.", "Nd, Pm and Sm are calculated as trivalent, with their 4f electrons held in the core, so those moments and levels are left out. Their PAW files are pslibrary's, regenerated with an added f projector that was set by agreement with VASP.", "Sm's empty 4f level may really lie below the conduction band, and narrow the gap."], "caution": "The crystal's structure or ground state is in some doubt; see the notes after the results.", "structure": {"cell": {"a": 6.251, "b": 3.609, "c": 6.251, "beta": 109.47}, "sites": [["Nd", "1a", 0, 0, 0], ["Pm", "1e", 0.5, 0.5, 0], ["Pm", "1g", 0.5, 0, 0.5], ["Sm", "1f", 0, 0.5, 0.5], ["N", "2m", 0.2494, 0, 0.7478], ["N", "2n", 0.2508, 0.5, 0.2523]], "relaxed_in": "r²SCAN", "starting_structure": "a calculated one from the Alexandria database"}, "values": {"refractive_index_at_long_wavelengths": 3.75, "electronic_permittivity": 14.1, "refractive_index_at_589_nm": 2.7, "refractive_index_at_589_nm_by_polarisation": {"along b": 2.69, "at 46° from c": 2.7, "at 26° from a": 2.7}, "birefringence_at_long_wavelengths": 0.003, "birefringence_at_589_nm": 0.012, "abbe_number": null, "onset_of_direct_absorption_at_1_per_μm_eV": 0.67, "onset_above_band_gap_eV": 0.06, "onset_of_direct_absorption_at_10_per_μm_eV": 0.79, "direct_absorption_at_589_nm_per_μm": 24, "efficiency_of_an_ideal_solar_cell_0.5_μm_thick_by_direct_absorption_percent": 19.1}, "ground_state": {"method": "r²SCAN", "program": "our DFT code", "energy_above_hull_meV_per_atom": 2, "magnetic_order_without_4f_moments": "none"}, "notes_on_the_results": {"notes": ["Every transition is moved up by 0.46 eV, which makes the least direct gap 0.61 eV, as in HSE06. That is also its band gap.", "The transition across r²SCAN's least direct gap, at Γ, is weak: its Kane energy 2|p|²/m is 0.09 eV, as a mean over polarisations. That is summed over the 3 transitions within about 0.03 eV of the lowest. The first transition at that point whose mean Kane energy is 1 eV or more lies 0.15 eV higher.", "The polarisations' onsets lie close together: their spread, from where one reaches 1 per μm to where all do, is 0.02 eV.", "Up to 8 eV, the mean ε₂, smoothed by 0.1 eV, has a peak of 11 at 0.9 eV.", "Light of 589 nm lies above the direct gap, so the index there is the real part of a complex one, which we haven't tested and which can change fast with the wavelength. The mean index doesn't rise from 656 nm to 486, where it is 2.78 and 2.59, so it has no Abbe number.", "Sunlight (AM1.5G) offers 61.9 mA/cm² above the band gap of 0.61 eV, of which a film 500 nm thick on a mirror, with no reflection at its front, absorbs 61.2. With only the radiative loss of a perfect absorber with that gap, a film's efficiency would be 19.1%. That is as uncertain as the absorption near the edge.", "The shift exceeds the gap that it corrects, so the strength of the absorption near the edge is uncertain. The 4f electrons of Nd, Pm and Sm are held in the core, so every transition from or to them is missing, and the real crystal can absorb light below these onsets.", "The remaining notes are on the crystal's structure and ground state.", "In r²SCAN, a gap as narrow as this crystal's is often half the real one, or less."]}, "run_times": {"this_property": ["Our DFT code, HSE06 single point with band energies, 2 runs (8 atoms, 120 k-points): 1.7 min (bands at 3 k-points) and 5.0 min (bands at 5 k-points) on 16 vCPUs (Intel Xeon).", "Our DFT code, r²SCAN single point with independent-particle optics (8 atoms, 240 k-points, 120-point k-mesh for the optics, 80 bands, k·p interpolation between the k-points): 91 s on 4 vCPUs (Intel Xeon).", "Our DFT code, r²SCAN single point with independent-particle optics (8 atoms, 240 k-points, 1 k-point for the optics, 31 empty bands): 30 s on 4 vCPUs (Intel Xeon).", "Together these used 1.9 vCPU-hours."]}}